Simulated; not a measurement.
{"formula": "MnFe3Nb8O24", "space_group": "P1", "property": "electronic permittivity and Born charges", "method": {"name": "HSE06 perturbation theory, with the ions held, on the structure from r²SCAN+U (U = 1.7 eV on Mn and 2.5 eV on Fe), in its magnetic order", "program": "dft", "known_error": "In our tests of HSE06 on 15 magnetic insulators, beside four in which it gave no value or didn't finish, the electronic permittivity was typically 6% from the measured one, and no crystal's mean error was much over 10%, except in two compounds of Eu, whose values were 20 and 51% too high."}, "notes": ["The indices and the reflectance, at normal incidence, hold well below the gap and above the vibrations, and the polarisability is by Clausius and Mossotti's relation. A single permittivity is a mean over directions, and the single index and the reflectance follow from the mean electronic permittivity. The principal indices are listed lowest first, and the birefringence is their spread.", "Tensors have x along a and y in the plane of a and b, and a Born tensor is that of the atom at its site's listed position, with a row for each direction of the field. An element's sites are numbered in the structure's order.", "The structure's stability wasn't tested in HSE06.", "The remaining notes are on the crystal's structure and ground state.", "The crystal's structure is within 0.1 Å of space group P2.", "In our tests on oxides, the gap in r²SCAN with a U missed measured ones by 0.5 eV on average, and was about as often too wide as too narrow.", "r²SCAN+U can choose the wrong magnetic order, or give one to a crystal that really has none.", "With a U, an order of the d orbitals can distort a crystal far more than it really does."], "caution": "The crystal's structure or ground state is in some doubt; see the notes after the results.", "structure": {"cell": {"a": 5.055, "b": 5.764, "c": 14.359, "alpha": 89.84, "beta": 89.79, "gamma": 89.89}, "sites": [["Mn", "1a", 0, 0, 0], ["Fe", "1a", 0.495, 0.1617, 0.5007], ["Fe", "1a", 0.5007, 0.6569, 0.0009], ["Fe", "1a", 0.9952, 0.4944, 0.5006], ["Nb", "1a", 0.0001, 0.0082, 0.6602], ["Nb", "1a", 0.4968, 0.6458, 0.3396], ["Nb", "1a", 0.4978, 0.1427, 0.8377], ["Nb", "1a", 0.499, 0.1465, 0.1622], ["Nb", "1a", 0.5008, 0.645, 0.6604], ["Nb", "1a", 0.9968, 0.0116, 0.3401], ["Nb", "1a", 0.9977, 0.5111, 0.162], ["Nb", "1a", 0.9988, 0.5084, 0.8378], ["O", "1a", 0.146, 0.2167, 0.4193], ["O", "1a", 0.1525, 0.7084, 0.0811], ["O", "1a", 0.1715, 0.1991, 0.7544], ["O", "1a", 0.1725, 0.7013, 0.7434], ["O", "1a", 0.1745, 0.7282, 0.4025], ["O", "1a", 0.1787, 0.2278, 0.0987], ["O", "1a", 0.3186, 0.4244, 0.9013], ["O", "1a", 0.3245, 0.9559, 0.2562], ["O", "1a", 0.325, 0.4565, 0.2452], ["O", "1a", 0.3251, 0.9329, 0.596], ["O", "1a", 0.3441, 0.449, 0.5806], ["O", "1a", 0.3521, 0.9367, 0.9185], ["O", "1a", 0.6463, 0.4402, 0.4193], ["O", "1a", 0.6498, 0.9455, 0.0818], ["O", "1a", 0.6716, 0.452, 0.7539], ["O", "1a", 0.6721, 0.9516, 0.7431], ["O", "1a", 0.6744, 0.9295, 0.4023], ["O", "1a", 0.6757, 0.4325, 0.0972], ["O", "1a", 0.8181, 0.2238, 0.9003], ["O", "1a", 0.8244, 0.7026, 0.2559], ["O", "1a", 0.8255, 0.7221, 0.596], ["O", "1a", 0.8257, 0.203, 0.2446], ["O", "1a", 0.8441, 0.2063, 0.5804], ["O", "1a", 0.8441, 0.7078, 0.9176]], "relaxed_in": "r²SCAN+U (U = 1.7 eV on Mn and 2.5 eV on Fe)", "starting_structure": "a calculated one from the Materials Project"}, "values": {"electronic_permittivity": 4.95, "refractive_index": 2.23, "principal_refractive_indices": [2.172, 2.218, 2.286], "birefringence": 0.114, "reflectance_below_the_gap": 0.144, "electronic_polarisability_Å3_per_formula_unit": 56.8, "electronic_permittivity_tensor": [[5.23, -0.01, 0], [-0.01, 4.72, 0.01], [0, 0.01, 4.92]], "born_charges_e": [{"site": "Mn", "mean": 2.85, "tensor": [[2.55, 0, 0.06], [-0.03, 2.57, 0], [-0.04, 0, 3.44]]}, {"site": "Fe1", "mean": 2.71, "tensor": [[2.35, 0.19, -0.21], [0.15, 2.52, -0.16], [-0.08, -0.24, 3.27]]}, {"site": "Fe2", "mean": 2.76, "tensor": [[2.42, -0.18, 0.19], [-0.12, 2.49, -0.11], [0.04, -0.24, 3.36]]}, {"site": "Fe3", "mean": 2.71, "tensor": [[2.35, -0.18, -0.2], [-0.14, 2.52, 0.16], [-0.07, 0.24, 3.26]]}, {"site": "Nb1", "mean": 6.13, "tensor": [[7.1, 0.53, 0.14], [-0.67, 5.77, 0.67], [0.35, 0.03, 5.51]]}, {"site": "Nb2", "mean": 6.21, "tensor": [[7.09, 0.61, 0.26], [-0.69, 5.98, 0.7], [0.35, -0.03, 5.56]]}, {"site": "Nb3", "mean": 6.18, "tensor": [[7.07, -0.62, -0.26], [0.62, 5.96, 0.68], [-0.3, 0.02, 5.53]]}, {"site": "Nb4", "mean": 6.06, "tensor": [[6.95, 0.51, -0.18], [-0.69, 5.74, -0.72], [-0.41, -0.04, 5.51]]}, {"site": "Nb5", "mean": 6.12, "tensor": [[7.07, -0.54, 0.17], [0.67, 5.78, -0.67], [0.36, -0.06, 5.51]]}, {"site": "Nb6", "mean": 6.19, "tensor": [[7.08, -0.62, 0.27], [0.68, 5.99, -0.69], [0.34, 0.05, 5.52]]}, {"site": "Nb7", "mean": 6.18, "tensor": [[7.17, -0.57, -0.24], [0.65, 5.85, 0.71], [-0.26, 0.04, 5.53]]}, {"site": "Nb8", "mean": 6.12, "tensor": [[6.99, 0.6, -0.27], [-0.7, 5.88, -0.72], [-0.38, 0.02, 5.48]]}, {"site": "O1", "mean": -2.29, "tensor": [[-1.81, -0.51, -0.85], [-0.72, -2.55, -1.3], [-0.83, -1.27, -2.51]]}, {"site": "O2", "mean": -2.25, "tensor": [[-1.96, -0.47, 0.81], [-0.73, -2.32, 1.23], [0.8, 1.26, -2.47]]}, {"site": "O3", "mean": -2.7, "tensor": [[-3.01, -0.15, -1.35], [-0.25, -2.29, -1.27], [-1.34, -1.19, -2.82]]}, {"site": "O4", "mean": -2.71, "tensor": [[-2.99, -0.13, 1.35], [-0.21, -2.32, 1.25], [1.32, 1.2, -2.82]]}, {"site": "O5", "mean": -2.57, "tensor": [[-3.44, 1.17, 0.75], [1.13, -2.46, 0.25], [0.57, 0.29, -1.8]]}, {"site": "O6", "mean": -2.55, "tensor": [[-3.4, 1.06, -0.76], [1.08, -2.43, -0.27], [-0.57, -0.35, -1.82]]}, {"site": "O7", "mean": -2.55, "tensor": [[-3.39, 1.13, -0.73], [1.1, -2.45, -0.23], [-0.53, -0.31, -1.79]]}, {"site": "O8", "mean": -2.7, "tensor": [[-2.98, -0.14, 1.34], [-0.27, -2.29, 1.28], [1.35, 1.18, -2.82]]}, {"site": "O9", "mean": -2.71, "tensor": [[-2.98, -0.18, -1.38], [-0.27, -2.31, -1.3], [-1.35, -1.19, -2.84]]}, {"site": "O10", "mean": -2.58, "tensor": [[-3.41, 0.82, 0.94], [0.95, -2.39, 0.27], [0.61, 0.47, -1.93]]}, {"site": "O11", "mean": -2.18, "tensor": [[-1.85, -0.49, -0.78], [-0.73, -2.28, -1.19], [-0.84, -1.24, -2.42]]}, {"site": "O12", "mean": -2.33, "tensor": [[-1.85, -0.48, 0.85], [-0.61, -2.57, 1.38], [0.81, 1.27, -2.58]]}, {"site": "O13", "mean": -2.3, "tensor": [[-1.82, 0.51, -0.85], [0.72, -2.53, 1.3], [-0.83, 1.28, -2.54]]}, {"site": "O14", "mean": -2.24, "tensor": [[-1.82, 0.47, 0.81], [0.67, -2.34, -1.19], [0.89, -1.22, -2.56]]}, {"site": "O15", "mean": -2.7, "tensor": [[-2.97, 0.17, -1.33], [0.27, -2.31, 1.3], [-1.32, 1.21, -2.82]]}, {"site": "O16", "mean": -2.73, "tensor": [[-3.03, 0.16, 1.39], [0.22, -2.34, -1.27], [1.33, -1.19, -2.82]]}, {"site": "O17", "mean": -2.56, "tensor": [[-3.46, -1.15, 0.76], [-1.11, -2.43, -0.25], [0.56, -0.3, -1.79]]}, {"site": "O18", "mean": -2.59, "tensor": [[-3.44, -0.85, -0.96], [-0.96, -2.34, 0.2], [-0.62, 0.46, -1.98]]}, {"site": "O19", "mean": -2.57, "tensor": [[-3.48, -1.13, -0.76], [-1.09, -2.4, 0.28], [-0.6, 0.32, -1.83]]}, {"site": "O20", "mean": -2.71, "tensor": [[-3.01, 0.18, 1.37], [0.27, -2.3, -1.27], [1.32, -1.18, -2.82]]}, {"site": "O21", "mean": -2.58, "tensor": [[-3.4, -0.83, 0.93], [-0.97, -2.4, -0.27], [0.61, -0.47, -1.93]]}, {"site": "O22", "mean": -2.72, "tensor": [[-3.04, 0.12, -1.37], [0.21, -2.31, 1.27], [-1.32, 1.18, -2.82]]}, {"site": "O23", "mean": -2.18, "tensor": [[-1.84, 0.48, -0.76], [0.72, -2.29, 1.18], [-0.83, 1.24, -2.41]]}, {"site": "O24", "mean": -2.24, "tensor": [[-1.79, 0.48, 0.82], [0.82, -2.39, -1.23], [0.91, -1.24, -2.53]]}]}, "ground_state": {"method": "r²SCAN+U", "program": "dft", "energy_above_hull_meV_per_atom": 0, "magnetic_order": "ferrimagnetic", "kind_of_order_is_decided_in_this_method": false}, "notes_on_the_results": {"notes": ["The remaining notes are on the crystal's structure and ground state.", "The crystal's relaxation began in space group P2 with 36 atoms in the primitive cell, and didn't keep that symmetry.", "The magnetic order is undecided, since the lowest states are too close to rank with confidence.", "The gap depends on the order: in r²SCAN+U and on the same k-points, another state, with opposed spins and no net moment, has a gap that is 0.09 eV wider."]}, "run_times": {"this_property": ["HSE06 single point (36 atoms, 12 k-points, spin-polarised): 24 min on 16 vCPUs (Intel Xeon).", "HSE06 DFPT permittivity and Born charges with their ground state (36 atoms, 12 k-points, further k-points of its own for the field's response, spin-polarised): 22 min on 32 vCPUs (Intel Xeon).", "Together these used 18 vCPU-hours."]}}